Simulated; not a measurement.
{"formula": "ZrNbGe2Sb2", "space_group": "P4mm", "property": "optical response and colour of a metal", "method": {"name": "r²SCAN", "program": "dft", "known_error": "In our tests on 21 metals, its reflectance near 633 nm missed the measured one by 4 percentage points in the median, but by 19 to 28 in copper, TiN and AuAl₂, and in an earlier test by 38 in VN."}, "notes": ["The spectrum is that of independent particles, without local fields or spin–orbit coupling. The free electrons' damping isn't calculated, but taken as 0.1 eV. The transitions between bands are smeared by 0.1 eV, and their lifetimes, which would smooth peaks and dips, are left out.", "A reflectance is a flat surface's at normal incidence, and the colour is that of its mirror reflection in daylight. They and ε are means over polarisations. The film is free-standing and has that mean ε, and the sunlight is AM1.5G. The sphere is far smaller than the wavelength, and a value for a range is a mean over photon energy.", "The lowest plasmon is taken as the first energy at which ε₁ rises through zero with an ε₂ under 2, or under 5 if that zero is sharp. The strongest peak of energy loss can lie far higher. Over 8 eV ε₁ often grazes zero, so the plasmon can be many eV wide, and another zero could have counted. Its energy hasn't been tested against measurement."], "values": {"unscreened_plasma_energy_of_free_electrons_eV": 3.15, "least_unscreened_plasma_energy_over_polarisations_eV": 1.66, "polarisation_of_plasmon_and_onset": "across c", "lowest_plasmon_eV": 17.96, "interband_onset_eV": null, "reflectance_percent": {"450 nm": 55, "550 nm": 52, "633 nm": 50, "650 nm": 50}, "permittivity_at_633_nm": {"ε1": 21, "ε2": 20}, "interband_ε2": {"0.5 eV": 26, "0.75 eV": 19, "1 eV": 15, "1.25 eV": 15, "1.5 eV": 12, "2 eV": 20, "3 eV": 24, "5 eV": 17}, "colour_CIELAB": {"L*": 77, "a*": -1, "b*": -3, "C*": 3}, "sunlight_absorbed_by_an_opaque_piece_percent": 50, "daylight_through_a_10_nm_film_percent": 17, "width_of_hyperbolic_range_eV": 0.0, "absorption_of_a_small_sphere_in_water_um2_per_um3": {"400 to 700 nm": 7.2, "700 to 1350 nm": 3.6}, "mean_interband_ε2_from_800_to_2500_nm": 17}, "structure": {"cell": {"a": 3.773, "c": 8.486}, "sites": [["Zr", "1a", 0, 0, 0], ["Nb", "1b", 0.5, 0.5, 0.4945], ["Ge", "2c", 0.5, 0, 0.2548], ["Sb", "1a", 0, 0, 0.6306], ["Sb", "1b", 0.5, 0.5, 0.853]], "relaxed_in": "r²SCAN", "starting_structure": "a calculated one from the Open Quantum Materials Database"}, "ground_state": {"method": "r²SCAN", "program": "dft", "energy_above_hull_meV_per_atom": 4, "magnetic_order": "none"}, "notes_on_the_results": {"notes": ["The free electrons' plasma energy is 3.15 eV (3.7 across c and 1.7 along c). The plasmon is given for light polarised across c, where the crystal conducts best. That polarisation's ε₁ first rises through zero at 0.80 eV, but with an ε₂ of 19 that is too damped to count as a plasmon. The lowest zero that is sharp, or has little loss, is the plasmon at 17.96 eV.", "Up to 8 eV, the mean ε₂ of the transitions between bands has a local peak of 28 at 2.6 eV. For light polarised across c, the ε₂ of the transitions between bands is already over 1 at 0.3 eV, the lowest energy that is looked at, so no onset is given. A clear window, in which it stays under 1 just above the plasmon, is looked for only where the plasmon lies under 5 eV.", "Between 0.5 and 5 eV, a small sphere of it in water absorbs with its most prominent peak at 1.28 eV, where its cross-section for each volume is 4.3 μm² per μm³ and ε is 11 + 15i for the polarisation that absorbs most. By 5 eV that cross-section has risen further, to 30. The sphere's plasmon needs ε₁ near −3.5 and a small ε₂.", "From 0.3 eV, the lowest energy that is looked at, to 0.79 eV, ε₁ is negative for one polarisation and positive for another, and that is the widest of several such stretches. But to count as hyperbolic it has to be larger in size than ε₂ in both, and no such range is 0.05 eV wide. Within that stretch it comes nearest at 0.39 eV, where ε is −55 + 45i across c and 27 + 31i along c."]}, "run_times": {"this_property": ["r²SCAN single point with independent-particle optics (6 atoms, 486 k-points, 88 bands, k·p interpolation between the k-points): 57 s on 4 vCPUs (AMD EPYC)."]}}